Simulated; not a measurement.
{"formula": "SrSnWO6", "space_group": "P-31c", "property": "Bader charges", "method": {"name": "r²SCAN, with Bader's analysis of the density", "program": "our DFT code", "known_error": "In our tests on over 100 crystals, our DFT code's and VASP's mean charges of an element differed by 0.01 e in the median, and by about 0.3 e at most, in perchlorates, where our DFT code's match a calculation with all the electrons."}, "notes": ["A Bader charge is not an oxidation state: in a salt it's usually smaller, and in an alloy it also counts how the atoms share the space.", "Our own script averages the atoms' charges, and gives any maximum of the density on a bond between two like atoms of a non-metal or metalloid to those atoms.", "The values leave out spin–orbit coupling.", "The remaining notes are on the crystal's structure and ground state.", "In a wide-gap oxide of Ti, V, Nb, Ta, Mo or W, the gap in r²SCAN is typically 0 to 15% below the measured edge of absorption, by our tests."], "structure": {"cell": {"a": 5.341, "c": 10.559}, "sites": [["Sr", "2b", 0, 0, 0], ["Sn", "2c", "1/3", "2/3", 0.25], ["W", "2d", "2/3", "1/3", 0.25], ["O", "12i", 0.0185, 0.3915, 0.6463]], "relaxed_in": "r²SCAN", "starting_structure": "a calculated one from the Alexandria database"}, "values": {"mean_charges_e": {"Sr": 1.72, "Sn": 2.59, "W": 3.15, "O": -1.24}, "mean_basin_volumes_Å3": {"Sr": 17.9, "Sn": 10.0, "W": 8.7, "O": 15.6}}, "ground_state": {"method": "r²SCAN", "program": "our DFT code", "energy_above_hull_meV_per_atom": 128, "magnetic_order": "none"}, "run_times": {"this_property": ["Our DFT code, r²SCAN single point with Bader charges (18 atoms, 196 k-points): 26 s on 4 vCPUs (AMD EPYC)."]}}